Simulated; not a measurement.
{"formula": "Na3Sn2TaSe6", "space_group": "C2/m", "property": "orbital make-up of the electronic states", "method": {"name": "r²SCAN+rVV10, with Löwdin's projections of the states", "program": "our DFT code", "known_error": "In our tests on 61 crystals, our DFT code and VASP agreed within 0.05 eV on a centre and 1 point on a share nine times in ten, but another choice of orbitals often changes a share by 10 to 60% of itself, and typically moves a centre by 0.1 eV, or by 0.3 for an early metal's d and 0.7 for a metal's p."}, "notes": ["Our DFT code projects the states on free atoms' orbitals, made orthogonal by Löwdin's method, and our own script averages over energy, so counts and shares are approximate.", "A shell's centre is the mean energy of the middle 80% of its filled states, over all its element's atoms, and its marks are the means around their 10% and 90% points. Its count includes its share of the bonds, so a formally empty shell has one too.", "Energies are from the valence-band top, and states are counted down to −17 eV. A shell may have gaps between its marks, so its centre is a mean and needn't be a level. Weight in a distant band can pull a mark far out, and the centre too.", "The shares of the highest filled and the lowest empty state are means over any states that are degenerate with them. Those within 0.3 eV can differ, since a flatter band nearby can outweigh that state.", "The rest of the states lies in shells that aren't named, such as most elements' outer s, or in no orbital, as between the atoms. Most metals' empty p shells aren't projected on, so their neighbours' counts and shares take in part of that weight.", "These states are calculated without spin–orbit coupling, which would split Se 4p, Sn 5p and Ta 5d."], "caution": "The crystal's structure or ground state is in some doubt; see the notes after the results.", "values": {"filled_shells": {"Sn 5s": {"electrons_per_atom": 1.8, "centre_eV": -6.23, "lower_mark_eV": -9.6, "upper_mark_eV": -0.9}, "Sn 5p": {"electrons_per_atom": 1.8, "centre_eV": null, "lower_mark_eV": null, "upper_mark_eV": -2.4}, "Ta 5d": {"electrons_per_atom": 3.6, "centre_eV": null, "lower_mark_eV": null, "upper_mark_eV": -1.1}, "Se 4p": {"electrons_per_atom": 4.7, "centre_eV": -3.45, "lower_mark_eV": -5.6, "upper_mark_eV": -1.8}}, "shares_within_0.3_eV_of_the_valence_band_top_percent": {"Se 4p": 61, "Sn 5s": 27, "Ta 5d": 7, "Sn 5p": 2, "the rest": 3}, "shares_within_0.3_eV_of_the_conduction_band_bottom_percent": {"Ta 5d": 73, "Se 4p": 13, "Sn 5p": 8, "Sn 5s": 1, "the rest": 6}, "shares_of_the_highest_filled_state_percent": {"Se 4p": 68, "Sn 5s": 30, "Sn 5p": 1, "the rest": 2}, "shares_of_the_lowest_empty_state_percent": {"Ta 5d": 77, "Se 4p": 8, "Sn 5p": 7, "the rest": 8}}, "structure": {"cell": {"a": 7.136, "b": 12.361, "c": 7.058, "beta": 110.01}, "sites": [["Na", "2a", 0, 0, 0], ["Na", "4g", 0, 0.3246, 0], ["Sn", "4h", 0, 0.165, 0.5], ["Ta", "2d", 0, 0.5, 0.5], ["Se", "4i", 0.2768, 0, 0.7246], ["Se", "8j", 0.2256, 0.3495, 0.7253]], "relaxed_in": "r²SCAN+rVV10", "starting_structure": "a calculated one from the Alexandria database"}, "ground_state": {"method": "r²SCAN+rVV10", "program": "our DFT code", "energy_above_hull_meV_per_atom": 0, "magnetic_order": "none"}, "notes_on_the_results": {"notes": ["Part of Sn 5p lies far down, among the s bands, which pull its lower mark down to −13.7 eV, and can pull its centre too, which comes out at −5.33 eV, so neither is given as a value.", "Part of Ta 5d lies far down, among the s bands, which pull its lower mark down to −9.4 eV, and can pull its centre too, which comes out at −3.78 eV, so neither is given as a value.", "The remaining notes are on the crystal's structure and ground state.", "In r²SCAN+rVV10, a gap as narrow as this crystal's is often half the real one, or less."]}, "run_times": {"this_property": ["Our DFT code, r²SCAN+rVV10 single point with density of states (12 atoms, 5×5×5 k-mesh, 900-point k-mesh for the density of states): 63 s on 16 vCPUs (Intel Xeon)."]}}